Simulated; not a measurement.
{"material": "amorphous Al₅₈Si₂₄Zr₁₈ oxide", "family": "amorphous high-κ oxides", "design": {"base": "Al", "second": "Zr", "second_percent": 18, "third": "Si", "third_percent": 24, "fourth": null, "fourth_percent": 0, "nitrogen": 0}, "nominal_atomic_percent": {"Al": 21.4, "O": 63.1, "Si": 8.86, "Zr": 6.64}, "method": "One cell of this glass, which learned potentials quenched from the melt and DFT then relaxed. One cell's values scatter about the glass's. Springs kept the hot anions from pairing. So fast a quench leaves more disorder than a real glass has, and the composition may really crystallise or unmix. VASP then calculated the cells in r²SCAN+rVV10 at one k-point, without spin. A cell counts as relaxed if no force is over 0.15 eV/Å. A learned potential proposes how the ions follow a strain or a field, and directions in which it slides are pinned. That can leave one cell's modulus a fifth too high. The moduli are Voigt's averages, an upper bound. Neighbours are counted within 1.32 times the cation's usual distance to its three nearest anions, and their means are over the cations. The mean bond length averages each kind of bond's median. The formation energy is from the elements' crystals and molecules, whose runs had their own cutoff and k-meshes, with no correction. The electrons' responses are plain r²SCAN's. The spectrum is of independent electrons on a finer mesh, with the empty bands raised by HSE06's shift. Tauc's line is fitted where α is 30,000 to 200,000 per cm, and no gap is given where it ends well below the cells' lowest transitions. The index is at 633 nm, from ε∞ in a finite field, with that spectrum's dispersion.", "check_against_measurements": {"summary": "Against measurements on dense films and bulk glasses of oxides and oxynitrides, this method's mean error, and its root-mean-square error in a change, were: density 1% low and 5% (45 cases); Young's modulus 18% low and 21% (29 cases); index 1% high and 3% (34 cases); dielectric constant κ 3% low and 37% (76 cases); Tauc gap 13% low and 23% (31 cases, and 1 with no value). Over amorphous materials of all sorts, they were 1% high and 2% for 50 bond lengths, and 1% high and 13% for 53 coordination numbers. No formation energy or thermal conductivity was compared.", "properties": {"density": {"bar": "met", "least_change_taken_as_resolved": "12%"}, "Young's modulus": {"bar": "missed, with an error in a change of 21% (23% among films), against a bar of 11% and 64% for predicting no change", "least_change_taken_as_resolved": "26%"}, "refractive index": {"bar": "missed, with an error in a change of 4.1% among films, against a bar of 3.5% and 19% for predicting no change", "least_change_taken_as_resolved": "7%"}, "dielectric constant κ": {"bar": "missed, with an error in a change of 37% (45% among films), against a bar of 15% and 90% for predicting no change", "least_change_taken_as_resolved": "57%"}, "Tauc gap": {"bar": "missed, with an error in a change of 23%, against a bar of 9% and 39% for predicting no change", "least_change_taken_as_resolved": "26%"}, "mean bond length": {"bar": "missed, with an error in a change of 2.7% among films, against a bar of 2% and 22% for predicting no change", "least_change_taken_as_resolved": "4%"}, "mean coordination number": {"bar": "missed, with an error in a change of 13% (15% among films), against a bar of 10% and 69% for predicting no change", "least_change_taken_as_resolved": "17%"}}}, "atoms_in_the_cell": {"Al": 22, "O": 65, "Si": 9, "Zr": 7}, "density_g_per_cm3": 3.464, "youngs_modulus_gpa": 115.48, "mean_coordination": 4.737, "mean_bond_length_angstrom": 1.862, "formation_energy_ev_per_atom": -3.209, "bulk_modulus_gpa": 88.027, "shear_modulus_gpa": 45.062, "failures": [], "structure_from_the_learned_potential": {"cubic_cell_side_angstrom": 10.674, "positions_angstrom": {"Al": [[9.355, 1.55, 7.437], [2.159, 9.627, 6.361], [2.192, 1.334, 4.958], [9.989, 4.128, 8.386], [4.166, 5.091, 8.321], [2.694, 5.433, 6.109], [1.427, 1.548, 8.113], [10.619, 3.548, 5.798], [10.534, 9.335, 8.339], [5.129, 9.318, 10.292], [0.751, 8.095, 10.462], [6.343, 7.283, 8.466], [9.885, 8.486, 2.632], [5.247, 10.033, 7.3], [1.268, 3.433, 2.883], [2.755, 6.232, 3.1], [7.436, 8.043, 0.849], [5.483, 6.333, 4.726], [3.078, 8.008, 8.328], [0.028, 6.797, 5.18], [8.757, 6.768, 9.557], [4.718, 1.403, 3.285]], "O": [[1.083, 2.7, 4.522], [5.296, 2.753, 9.883], [10.543, 0.437, 8.047], [0.882, 5.329, 0.456], [5.552, 8.008, 4.296], [1.185, 1.722, 9.873], [8.491, 1.9, 3.026], [6.045, 4.698, 0.866], [2.653, 2.906, 2.029], [2.144, 7.173, 9.787], [3.364, 1.805, 8.25], [0.507, 9.814, 10.118], [9.377, 8.937, 7.078], [1.265, 8.168, 5.348], [10.165, 7.764, 9.27], [8.624, 6.65, 0.755], [10.493, 3.261, 1.894], [6.201, 0.523, 3.619], [1.863, 0.732, 6.556], [6.546, 2.886, 4.714], [6.432, 3.169, 7.664], [2.455, 7.951, 3.009], [3.771, 2.016, 4.63], [9.208, 4.577, 6.716], [3.848, 5.621, 1.796], [3.658, 5.938, 4.683], [5.212, 0.053, 9.042], [8.843, 2.682, 8.703], [8.191, 8.788, 2.326], [7.332, 7.948, 9.779], [3.768, 9.18, 6.963], [0.216, 9.645, 3.39], [8.019, 2.959, 0.817], [6.623, 5.697, 5.89], [0.776, 5.13, 8.567], [6.617, 8.864, 7.211], [4.045, 10.672, 2.477], [8.843, 4.98, 9.5], [5.935, 5.366, 3.304], [10.266, 6.985, 3.491], [0.155, 7.798, 1.331], [9.826, 0.927, 0.838], [3.25, 6.435, 7.492], [8.024, 0.45, 6.938], [0.939, 5.278, 5.703], [5.266, 2.665, 2.212], [3.471, 9.456, 0.188], [9.364, 2.189, 5.703], [0.416, 2.905, 7.416], [2.4, 10.223, 4.566], [9.038, 6.841, 5.587], [4.793, 8.081, 9.048], [5.546, 0.754, 6.309], [7.814, 9.72, 4.912], [1.627, 0.315, 1.413], [7.916, 6.599, 7.879], [8.65, 4.793, 2.96], [3.749, 4.145, 6.822], [5.943, 7.354, 1.587], [1.37, 5.17, 3.05], [1.546, 8.905, 7.875], [5.771, 5.546, 8.816], [6.291, 9.599, 0.888], [3.727, 1.323, 0.214], [3.155, 4.7, 9.766]], "Si": [[8.016, 9.503, 6.537], [0.597, 0.599, 0.166], [3.184, 0.039, 1.133], [5.468, 5.873, 1.821], [4.409, 1.462, 9.397], [1.583, 8.969, 3.887], [1.699, 5.541, 9.792], [8.159, 5.859, 6.453], [9.266, 2.231, 1.596]], "Zr": [[5.176, 2.696, 6.256], [6.315, 9.291, 3.071], [7.741, 1.184, 4.896], [7.186, 3.725, 9.456], [10.129, 5.706, 1.875], [4.039, 3.511, 0.85], [7.125, 3.651, 2.724]]}}, "structure_relaxed_by_dft": {"cubic_cell_side_angstrom": 10.657, "positions_angstrom": {"Al": [[9.351, 1.547, 7.424], [2.169, 9.618, 6.351], [2.186, 1.334, 4.947], [9.98, 4.12, 8.377], [4.168, 5.074, 8.3], [2.676, 5.431, 6.102], [1.431, 1.551, 8.102], [10.596, 3.544, 5.783], [10.529, 9.315, 8.32], [5.126, 9.305, 10.274], [0.764, 8.084, 10.445], [6.333, 7.276, 8.447], [9.867, 8.489, 2.629], [5.254, 10.028, 7.281], [1.261, 3.418, 2.872], [2.736, 6.216, 3.091], [7.425, 8.053, 0.846], [5.455, 6.319, 4.726], [3.086, 7.996, 8.312], [0.01, 6.794, 5.183], [8.742, 6.762, 9.548], [4.709, 1.401, 3.276]], "O": [[1.073, 2.694, 4.515], [5.292, 2.75, 9.884], [10.534, 0.431, 8.035], [0.875, 5.311, 0.446], [5.528, 7.992, 4.3], [1.179, 1.733, 9.859], [8.464, 1.882, 3.016], [6.041, 4.698, 0.861], [2.662, 2.886, 2.049], [2.15, 7.155, 9.769], [3.356, 1.809, 8.245], [0.529, 9.797, 10.092], [9.39, 8.907, 7.046], [1.26, 8.154, 5.345], [10.155, 7.751, 9.258], [8.601, 6.651, 0.759], [10.479, 3.22, 1.884], [6.183, 0.523, 3.629], [1.869, 0.736, 6.549], [6.548, 2.899, 4.701], [6.407, 3.166, 7.663], [2.447, 7.936, 2.997], [3.767, 2.015, 4.626], [9.188, 4.566, 6.712], [3.835, 5.614, 1.791], [3.637, 5.92, 4.668], [5.21, 0.055, 9.025], [8.828, 2.676, 8.69], [8.178, 8.784, 2.324], [7.32, 7.943, 9.76], [3.776, 9.173, 6.951], [0.211, 9.645, 3.398], [7.999, 2.953, 0.814], [6.581, 5.672, 5.901], [0.785, 5.122, 8.535], [6.615, 8.846, 7.203], [4.032, 10.652, 2.477], [8.844, 4.974, 9.498], [5.923, 5.368, 3.297], [10.25, 6.989, 3.49], [0.15, 7.796, 1.327], [9.788, 0.9, 0.816], [3.255, 6.426, 7.476], [8.029, 0.433, 6.933], [0.924, 5.273, 5.691], [5.271, 2.66, 2.206], [3.463, 9.432, 0.184], [9.344, 2.186, 5.692], [0.406, 2.894, 7.401], [2.405, 10.208, 4.558], [8.989, 6.821, 5.56], [4.791, 8.071, 9.032], [5.566, 0.767, 6.295], [7.798, 9.694, 4.899], [1.615, 0.317, 1.417], [7.905, 6.585, 7.872], [8.658, 4.779, 2.964], [3.73, 4.137, 6.809], [5.931, 7.357, 1.583], [1.351, 5.157, 3.031], [1.558, 8.89, 7.863], [5.762, 5.548, 8.808], [6.284, 9.602, 0.885], [3.719, 1.315, 0.217], [3.158, 4.684, 9.745]], "Si": [[8.019, 9.472, 6.521], [0.592, 0.598, 0.161], [3.171, 0.031, 1.133], [5.455, 5.875, 1.811], [4.408, 1.462, 9.386], [1.581, 8.956, 3.882], [1.704, 5.524, 9.769], [8.127, 5.837, 6.447], [9.239, 2.204, 1.59]], "Zr": [[5.17, 2.708, 6.232], [6.296, 9.278, 3.072], [7.725, 1.178, 4.9], [7.182, 3.72, 9.455], [10.118, 5.706, 1.87], [4.034, 3.508, 0.858], [7.111, 3.651, 2.727]]}}, "run_times": ["melt and quench on the learned potential PET-MAD-S 1.6 (with VASP's single points, to correct its pressure), 6 runs (100 to 103 atoms): 4,737 to 6,498 s each on 4 vCPUs (AMD EPYC).", "r²SCAN+rVV10 relaxation in VASP, 6 runs (100 to 103 atoms): 136 to 850 s each on 16 vCPUs (AMD EPYC, Intel Xeon).", "r²SCAN response to a field in VASP, 4 runs (100 to 103 atoms): 508 to 2,015 s each on 16 vCPUs (AMD EPYC, Intel Xeon).", "r²SCAN+rVV10 force constants in VASP, 4 runs (100 to 103 atoms): 256 to 538 s each on 16 vCPUs (AMD EPYC).", "r²SCAN+rVV10 elastic constants in VASP, 6 runs (100 to 103 atoms): 590 to 1,055 s each on 16 vCPUs (AMD EPYC, Intel Xeon).", "HSE06 levels in VASP, 4 runs (100 to 103 atoms): 132 to 207 s each on 16 vCPUs (AMD EPYC).", "r²SCAN optical spectrum in VASP, 4 runs (100 to 103 atoms): 444 to 704 s each on 16 vCPUs (AMD EPYC)."]}